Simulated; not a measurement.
{"material": "amorphous Al₆₅Pb₂₅Si₁₀ oxide", "nominal_atomic_percent": {"Al": 26.8, "O": 58.76, "Pb": 10.31, "Si": 4.12}, "how_its_cells_were_made": "The learned potential PET-MAD-S 1.6 cooled 6 melts of about 97 atoms (starting temperature 3300 to 3900 K) at 72 to 85 K/ps, with its pressure corrected to DFT's, to 45% of their starting temperature, and then to 300 K in a few ps. VASP, in r²SCAN+rVV10 without spin, then relaxed each glass's atoms and volume at 0 K. Springs kept the hot anions from pairing. So fast a quench leaves more disorder than a real glass has, and the composition may really crystallise or unmix.", "cell": "Number 3 of 6. One cell's values scatter about the glass's.", "atoms_in_the_cell": {"Al": 26, "O": 57, "Pb": 10, "Si": 4}, "structure": {"method": "A learned potential's quench, last relaxed in r²SCAN+rVV10 by our DFT code.", "cubic_cell_side_angstrom": 11.058, "positions_angstrom": {"Al": [[6.91, 7.9, 9.52], [3.15, 4.86, 4.54], [6.11, 2.82, 3.5], [7.71, 0.55, 4.53], [0.05, 5.49, 10.3], [4.17, 7.17, 0.04], [4.81, 11.05, 4.38], [9.26, 9.92, 0.02], [4.14, 4.65, 1.7], [5.25, 4.3, 6.53], [8.11, 1.79, 10.55], [9.61, 4.14, 1.75], [0.3, 2.09, 3.3], [5.99, 2.04, 9.02], [7.77, 5.93, 7.24], [9.62, 8.09, 9.04], [3.16, 2.14, 5.94], [0.92, 9.27, 4.31], [3.31, 2.13, 2.9], [9.21, 9.12, 2.95], [1.69, 7.89, 8.87], [7.51, 2.96, 6.39], [8.69, 1.17, 2.1], [9.65, 7.83, 5.91], [1.43, 3.76, 1.18], [0.35, 10.83, 8.59]], "O": [[4.35, 1.49, 9.22], [10.31, 10.01, 9.7], [8.5, 4.37, 6.8], [0.23, 3.75, 2.53], [4.9, 1.47, 3.23], [1.81, 1.32, 2.81], [1.69, 5.29, 5.36], [10.07, 9.31, 1.44], [3.48, 7.85, 1.58], [6.68, 2.89, 10.42], [8.2, 6.78, 8.76], [3.38, 10.4, 0.86], [8.66, 2.74, 1.1], [8.32, 8.71, 10.23], [5.64, 4.05, 2.36], [0.2, 4.08, 9.13], [7.54, 1.85, 3.31], [3.75, 3.43, 6.98], [1.57, 1.88, 6.59], [9.82, 5.16, 0.34], [4.51, 5.47, 0.25], [6.07, 8.7, 8.24], [3.07, 7.7, 9.89], [4.5, 5.47, 5.38], [7.2, 0.78, 9.22], [6.38, 10.6, 4.91], [9.71, 8.71, 7.41], [2.13, 7.0, 7.42], [6.28, 3.47, 5.15], [10.57, 0.35, 7.15], [8.31, 0.28, 0.56], [5.81, 7.84, 10.9], [9.54, 2.1, 9.6], [0.98, 1.37, 9.17], [6.03, 5.72, 7.37], [8.57, 10.71, 3.3], [1.68, 9.39, 2.7], [1.76, 7.9, 4.96], [6.24, 3.03, 7.61], [10.83, 6.57, 6.23], [10.4, 1.12, 2.29], [7.79, 8.12, 2.68], [10.75, 2.03, 4.93], [8.63, 4.92, 2.93], [3.1, 3.22, 1.48], [3.12, 3.1, 4.38], [8.11, 7.0, 5.83], [0.61, 2.62, 0.19], [1.46, 5.32, 0.37], [0.96, 10.79, 5.05], [1.67, 9.65, 8.6], [3.08, 5.44, 2.88], [0.08, 7.13, 9.49], [8.14, 1.41, 5.99], [4.29, 9.74, 3.29], [3.88, 0.62, 5.65], [10.23, 8.65, 4.36]], "Pb": [[1.36, 6.77, 2.25], [7.84, 10.54, 7.49], [6.37, 9.45, 1.64], [7.12, 6.19, 3.78], [4.9, 7.59, 6.57], [3.91, 10.2, 9.52], [2.98, 3.15, 9.09], [10.82, 4.06, 6.55], [0.92, 0.1, 0.98], [7.04, 4.82, 0.37]], "Si": [[3.23, 9.39, 2.11], [1.37, 6.74, 6.02], [11.05, 2.54, 9.76], [0.41, 0.93, 5.95]]}}, "density": {"method": "The volume that VASP's r²SCAN+rVV10 gave after the learned potential's quench.", "known_error": "It was 4% from the measured density (root mean square) in 45 oxide glasses and dense films.", "g_per_cm3": 4.66}, "thermal_conductivity": {"method": "Calculated by the harmonic theory of Allen and Feldman, in r²SCAN+rVV10 without spin, by our plane-wave PAW DFT code. That relaxed the cell's atoms again at its volume, to 0.003 eV/Å, and found its force constants by perturbation theory, at 500 eV and Γ. They were interpolated to 4×4×4 wavevectors, with the long-ranged forces of the Born charges. A mode's diffusivity sums its couplings to the others by the heat flux, and we gave that sum's delta function a Gaussian's standard deviation of 1.3 meV, which is four spacings of the lower half of the modes. The modes have Bose–Einstein statistics, and the structure is frozen at every temperature. Anharmonicity, the long free paths of sound waves, any electrons' heat and a film's interfaces are left out.", "known_error": "It usually reads low, and it failed its check on films. For about 55 bulk oxide glasses at room temperature, it gave a median 0.8 of the measured value, and 0.65 to 1.1 for eight in ten. About a quarter of those were measured as diffusivities, which we multiplied by our own heat capacities. For 19 oxide and nitride films the median was 0.8 too, but that range was 0.5 to 1.6, and it predicted the changes between one laboratory's films no better than assuming none. In–Zn and In–Ga–Zn oxides read 0.45 to 0.75, and no oxide of Hf or Zr could be checked. Other temperatures are nearly unchecked, and the cold values can be much lower still, as Si₃N₄'s was at 100 K.", "at_300_k_w_per_m_k": 0.752, "along_x_y_and_z_at_300_k_w_per_m_k": [0.767, 0.736, 0.752], "by_temperature_w_per_m_k": {"100 K": 0.338, "150 K": 0.495, "200 K": 0.609, "250 K": 0.692, "300 K": 0.752, "400 K": 0.828, "500 K": 0.872, "600 K": 0.899}}, "dielectric_response": {"method": "Perturbation theory in r²SCAN+rVV10 by our DFT code, on a shifted 2×2×2 mesh, with the ions' part from the harmonic modes at Γ. One soft mode can dominate that part in a cell.", "known_error": "These weren't themselves checked against measurements. In 356 oxide cells both constants were a median 2% above those of a method in VASP, whose static constant erred by about 25% against measured oxides. That one was 1.6 to 1.8 times too high for five of nine films with much La or Zr, and only 0.4 to 0.6 of the four highest measured constants, those of Nb₂O₅, SrTa₂O₆, LaLuO₃ and a bismuth borate.", "electronic_dielectric_constant": 3.25, "static_dielectric_constant": 12.0, "mean_born_charges_e": {"Al": 2.71, "O": -1.95, "Pb": 2.86, "Si": 3.02}}, "run_times": ["r²SCAN+rVV10 relaxation, perturbation theory with a field and Allen–Feldman sums in our DFT code (97 atoms): 393 s on 16 vCPUs (AMD EPYC)."]}